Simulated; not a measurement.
{"formula": "Ba6ZnIn3", "space_group": "P2_1/m", "property": "magnetic ground state among collinear orders", "method": {"name": "r²SCAN", "program": "dft", "known_error": "On metals with no moment on V to Ni or in an f shell in our tests, it told rightly whether a magnet has a net moment or is an antiferromagnet in 4 of 7, gave moments to 7 of 18 that have no magnetic order, and made weak magnets' moments several times too large. Its competing phases and elements may have used any of our builds. Put on one zero, their energies agreed within 0.13 meV per atom in nine of ten, but about one magnetic run in fifty ended in another state."}, "notes": ["The moments are spins alone, and a site's is that within a sphere whose radius is about 0.4 of its atom's shortest bond.", "A label such as Ba3 counts that element's sites, in the structure's order.", "The polarisation is averaged over about 0.1 eV."], "caution": "Some of these results are doubtful; see the notes after them.", "values": {"magnetic_order": "ferromagnetic", "kind_of_order_is_decided_in_this_method": false, "net_moment_μB_per_formula_unit": 0.56, "magnetisation_T": 0.016, "site_moments_μB": {"Ba3": 0.05, "Ba4": 0.03, "Ba6": 0.04}, "spin_polarisation_at_fermi_level_percent": 18, "list_of_orders": [{"order": "parallel spins", "energy_meV_per_magnetic_atom": 0}, {"order": "no moments", "energy_meV_per_magnetic_atom": 2.8}]}, "structure": {"cell": {"a": 10.496, "b": 5.946, "c": 13.973, "beta": 112.89}, "sites": [["Ba", "2e", 0.0246, 0.25, 0.4214], ["Ba", "2e", 0.2549, 0.25, 0.9929], ["Ba", "2e", 0.3656, 0.25, 0.3606], ["Ba", "2e", 0.3777, 0.25, 0.6475], ["Ba", "2e", 0.6576, 0.25, 0.1739], ["Ba", "2e", 0.8317, 0.25, 0.8465], ["Zn", "2e", 0.5406, 0.25, 0.9096], ["In", "2e", 0.061, 0.25, 0.7161], ["In", "2e", 0.7398, 0.25, 0.5315], ["In", "2e", 0.9812, 0.25, 0.1454]], "relaxed_in": "r²SCAN", "starting_structure": "a calculated one from the Alexandria database"}, "ground_state": {"method": "r²SCAN", "program": "dft", "energy_above_hull_meV_per_atom": 47}, "notes_on_the_results": {"notes": ["By their coarse meshes of k-points, the list's energies can be several meV off.", "The magnetic order is undecided, since the lowest states are too close to rank with confidence. One of them has no moments, and the values are for another. DFT often gives a metal weak moments that the real one lacks, so this one's may not be real.", "This is the lowest state found from eight collinear starts. The list's distances and energies, per magnetic atom, are from rougher runs with fewer k-points, on the structure relaxed from parallel spins. With the two compared states relaxed and with the full k-points, the best other state lies 2.2 meV per magnetic atom higher. Most of the moment lies outside the spheres of the atoms that count as magnetic, so these energies aren't couplings between those atoms' spins. The atoms that count as magnetic here are half of the Ba."]}}